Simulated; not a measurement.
{"formula": "Hf3GeB", "space_group": "Cmcm", "property": "plasma frequency and Fermi velocity", "method": {"name": "r²SCAN", "program": "The DFT code and BoltzTraP2 26.3.1", "known_error": "In our tests on 28 metals, its plasma frequencies missed the measured ones by 13% in the median and were mostly too high, most of all in the magnets Fe and FeSn, at 1.7 and 2.6 times the measured."}, "notes": ["BoltzTraP2 interpolated the bands from 551 irreducible k-points. The sums over the Fermi surface are at 300 K, without spin–orbit coupling. The plasma frequency is Drude's, unscreened. All electrons are taken to have one mean free path λ, which isn't calculated. Correlations that make electrons heavier are left out."], "values": {"plasma_frequency_eV": 3.35, "rms_fermi_velocity_1e5_m_per_s": 3.93, "resistivity_times_mean_free_path_1e-16_ohm_m2": 18.2, "lowest_plasma_frequency_eV": 2.6, "highest_plasma_frequency_eV": 4.45, "resistivity_times_mean_free_path_along_best_axis_1e-16_ohm_m2": 10.7, "resistivity_times_mean_free_path_along_worst_axis_1e-16_ohm_m2": 28.9}, "structure": {"cell": {"a": 3.581, "b": 10.889, "c": 8.954}, "sites": [["Hf", "4c", 0, 0.0565, 0.25], ["Hf", "8f", 0, 0.3643, 0.0501], ["Ge", "4c", 0, 0.7545, 0.25], ["B", "4a", 0, 0, 0]], "relaxed_in": "r²SCAN", "starting_structure": "a calculated one from the Open Quantum Materials Database"}, "ground_state": {"method": "r²SCAN", "program": "dft", "energy_above_hull_meV_per_atom": 69, "magnetic_order": "none"}, "notes_on_the_results": {"notes": ["The plasma frequency is 4.45 eV along a, 2.65 along b and 2.60 along c, with a root mean square of 3.35. On their own k-mesh, these sums have 0.48 states per eV and atom at the Fermi level.", "The resistivity times λ is 10.7 × 10⁻¹⁶ Ω m² along a, 27.1 along b and 28.9 along c, with a harmonic mean of 18.2."]}, "run_times": {"this_property": ["r²SCAN single point with band energies, 5 runs (10 atoms, 288 k-points): from 16 s (bands at 201 k-points) to 48 s (bands at 320 k-points) on 16 vCPUs (Intel Xeon), summing to 2.6 min.", "BoltzTraP2, band interpolation and Boltzmann transport, 3 runs (10 atoms, 7 bands): from 3 s (88 irreducible k-points) to 4 s (551 irreducible k-points) on 4 vCPUs (AMD EPYC), summing to 11 s.", "Together these used 42 vCPU-minutes."]}}